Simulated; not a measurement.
{"formula": "B6As", "space_group": "R-3m", "property": "Seebeck coefficient against doping and temperature", "of": {"carriers": "holes"}, "method": {"name": "Boltzmann equation at a constant relaxation time, on HSE06's bands with spin–orbit coupling, as our own script fitted them to its levels and r²SCAN's", "program": "The DFT code and BoltzTraP2 26.3.1"}, "notes": ["BoltzTraP2 interpolated the bands from 349 k-points that symmetry leaves distinct, and misses further points near the edges by about 4 meV.", "Each mass is that of one parabolic band with as many holes and the same conductivity or Seebeck coefficient.", "The values without an axis are for grains of all orientations side by side.", "While one sign of carrier conducts, the coefficient depends on how the relaxation time changes with energy, and not on its length. The second set of values has scattering in proportion to the density of states, which in doped crystals missed measurements by more, nearly always falling short, and sometimes had the wrong sign.", "Doping only moves the Fermi level in the static crystal's bands, which is crude at 10²¹ per cm³. Phonon drag and polarons are left out, and whether the crystal can be so doped or so heated isn't calculated.", "The remaining notes are on the crystal's structure and ground state.", "The gap in r²SCAN is typically 20 to 30% too narrow, by our tests."], "caution": "Some of these results are doubtful; see the notes after them.", "structure": {"cell": {"a": 6.132, "c": 11.896}, "sites": [["B", "18h", 0.1033, 0.8967, 0.3816], ["B", "18h", 0.1503, 0.8497, 0.5279], ["As", "6c", 0, 0, 0.1004]], "relaxed_in": "r²SCAN", "starting_structure": "a calculated one from the Materials Project"}, "values": {"net_doping_per_cm3": [1e+18, 1e+19, 1e+20, 1e+21], "seebeck_coefficient_microvolt_per_K": {"300 K": [422, 231, 91, 101], "600 K": [572, 379, 227, 165], "900 K": [719, 523, 343, 209]}, "seebeck_coefficient_with_scattering_by_density_of_states_microvolt_per_K": {"300 K": [371, 183, 54, -57], "600 K": [470, 275, 103, -23], "900 K": [552, 355, 169, 27]}, "seebeck_coefficient_by_axis_microvolt_per_K": {"a": {"300 K": [423, 231, 90, 102], "600 K": [570, 377, 225, 167], "900 K": [719, 523, 344, 212]}, "c": {"300 K": [422, 230, 93, 100], "600 K": [574, 381, 229, 163], "900 K": [718, 522, 341, 205]}}, "conductivity_over_relaxation_time_1e18_per_ohm_m_s": {"300 K": [0.049, 0.49, 4.7, 34], "600 K": [0.044, 0.44, 4.2, 33], "900 K": [0.036, 0.36, 3.5, 30]}, "conductivity_over_relaxation_time_by_axis_1e18_per_ohm_m_s": {"a": {"300 K": [0.041, 0.41, 3.9, 28], "600 K": [0.037, 0.37, 3.5, 27], "900 K": [0.03, 0.3, 2.9, 25]}, "c": {"300 K": [0.065, 0.64, 6.1, 47], "600 K": [0.059, 0.59, 5.5, 44], "900 K": [0.049, 0.48, 4.7, 40]}}, "fermi_level_below_the_valence_band_top_eV": {"300 K": [-0.06, 0.0, 0.12, 0.3], "600 K": [-0.19, -0.07, 0.08, 0.26], "900 K": [-0.37, -0.19, 0.0, 0.21]}, "conductivity_mass_in_electron_masses": {"300 K": [0.58, 0.58, 0.61, 0.82], "600 K": [0.63, 0.64, 0.68, 0.87], "900 K": [0.77, 0.78, 0.8, 0.93]}, "seebeck_mass_in_electron_masses": {"300 K": [0.58, 0.58, 0.7, 3.6], "600 K": [0.92, 0.95, 1.3, 3.5], "900 K": [1.9, 1.9, 2.2, 3.5]}, "highest_power_factor_over_relaxation_time_1e10_W_per_m_K2_s": {"300 K": 35, "600 K": 89, "900 K": 130}, "doping_at_that_power_factor_per_cm3": {"300 K": 1e+21, "600 K": 1e+21, "900 K": 1e+21}, "seebeck_coefficient_at_that_power_factor_microvolt_per_K": {"300 K": 101, "600 K": 165, "900 K": 209}, "gap_of_these_bands_eV": 3.4}, "ground_state": {"method": "r²SCAN", "program": "dft", "energy_above_hull_meV_per_atom": 0, "magnetic_order": "none"}, "notes_on_the_results": {"notes": ["The bands are r²SCAN's, corrected by a fit to HSE06's own levels at 51 k-points. Near the edges the fit misses a point that is left out of it by about 4 meV, on average.", "The bands have a gap of 3.40 eV, against a gap of 2.88 eV in r²SCAN with spin–orbit coupling.", "Within 0.3 eV of their top, the valence bands have maxima at the zone-boundary point k = (0, 0, 1.5) (one valley), at a point near k = (0.17, 0, 0.13) (one valley, 0.25 eV lower), at a point near k = (0, 0.14, 0.32) (6 valleys, 0.28 eV lower) and at Γ (one valley, 0.28 eV lower). Here k is in the reciprocal axes of the conventional cell. Valleys with a barrier of under 15 meV between them count as one.", "The highest power factor is sought among the dopings of 10¹⁷ to 10²¹ per cm³ that give the coefficient the carriers' own sign, and leave the Fermi level within 0.5 eV of the gap. At 300, 600 and 900 K it is still rising at one of those limits."], "on_the_method": {"known_error": "In our only tests with gaps over 1 eV in r²SCAN, on three oxides and TiCoSb, whose gaps reach 2.2 eV, it fell short of all 14 measured coefficients, typically by a third."}}, "run_times": {"this_property": ["r²SCAN+SOC single point with band energies, 6 runs (14 atoms, 80 k-points): from 6 s (bands at 10 k-points) to 18 s (bands at 152 k-points) on 16 vCPUs (AMD EPYC), summing to 67 s.", "r²SCAN+SOC single point with band energies (14 atoms, 80 k-points, bands at 3 k-points): 11 s on 4 vCPUs (AMD EPYC).", "Gaussian-process model of a hybrid's correction to the bands, 3 runs: 1 to 2 s each on 4 vCPUs (Intel Xeon), summing to 5 s.", "HSE06+SOC single point with band energies, 2 runs (14 atoms, 50 k-points, light settings): 65 s (bands at 23 k-points) and 65 s (bands at 18 k-points) on 16 vCPUs (AMD EPYC).", "BoltzTraP2, band interpolation and Boltzmann transport (14 atoms, 7 bands, 349 irreducible k-points): 6 s on 4 vCPUs (Intel Xeon).", "BoltzTraP2, band interpolation and search for valleys (14 atoms, 7 bands, 349 irreducible k-points): 3 s on 4 vCPUs (Intel Xeon).", "Together these used 54 vCPU-minutes."]}}